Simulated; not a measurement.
{"fragment": "SiClI3", "formula": "SiClI3", "face": "HfSi(210)", "about": "Part of a network of reactions for the thermal atomic layer deposition of HfSi on itself. The slab was cut from the crystal at rev-vdW-DF2's lattice (a = 6.878, b = 3.778, c = 5.234 Å), and is 6.0 Å thick, with its lowest 42% of atoms held and Si outermost. In rev-vdW-DF2 it had the lowest surface energy of 39 endings of 9 low-index faces that aren't polar, each in its smallest cell, at chemical potentials midway between those of the film's equilibria with its two neighbouring solids. In rev-vdW-DF2's tests of this slab with Cl, CO and an adatom, a finer k-mesh than the energies' moved an energy of adsorption by up to 0.004 eV (0.2%), a wider cell (where the site was the same) by 0.009 eV (0.5%), and more held layers by 0.07 eV (4.1%), where the percentages are of those energies' mean size.", "method": "Plane-wave PAW DFT. rev-vdW-DF2 made the structures and vibrations, from starts that learned potentials proposed, and r²SCAN+rVV10, optB88-vdW and RPBE are single points on those structures. optB88-vdW is close kin to rev-vdW-DF2, so their agreement shows little, and RPBE has no dispersion, so it binds large fragments too weakly. A star marks what is adsorbed. Each fragment is alone in its cell on a clean face, where a film that grows is crowded and rough. Energies are electronic, with no zero-point energy unless they say so. The slab is Hf24Si24, with its lowest 20 atoms held, in a cell of 1.07 nm² by 25 Å, with a dipole correction. Its k-mesh is 2×2 shifted for structures and 3×3 for energies, which are extrapolated from a Gaussian smearing of 0.2 eV. Each energy had a search for lower electronic states. rev-vdW-DF2's also tested for a magnet, and the other methods have spin only where it found one. Free molecules and solids were relaxed in rev-vdW-DF2 too, in cells and meshes of their own, and each method has one cutoff for them and the slab. Atoms count as bonded within 1.22 times the sum of their covalent radii plus 0.1 Å, and hollows of different stacking aren't told apart. Wavenumbers are with the slab held still, so by the reduced mass the stretch of a bond to one of its atoms is too low, by up to about half where that atom is much the lighter.", "search": "The learned potential PET-MAD relaxed 112 starts, which were made by bringing the free molecule down onto the face, and as that could put its centre on the slab, 72 more that were docked. It then tried 96 changes to the lowest. Another learned potential relaxed 144 more starts. DFT relaxed 3 of the proposed structures.", "known_errors": ["Against 9 binding energies of H, O and small molecules on Ru, Rh and Ir, derived from measurements, the mean absolute error was 0.33 eV (29% of the mean size) in rev-vdW-DF2, 0.49 (43%) in r²SCAN+rVV10, 0.33 (29%) in optB88-vdW and 0.29 (25%) in RPBE. In rev-vdW-DF2, all of them were too strong. RPBE's error is mostly that of NH₃ and two alkanes, which it binds too weakly or not at all. In rev-vdW-DF2, 7 differences between them of over 0.2 eV (0.61 on average) were 25% off, and 100% had the right sign. So rev-vdW-DF2 missed our pass mark (0.2 eV and 25%, with differences under 50% off and 85% right in sign). Trends between faces are barely tested. No measured case had a halogen, a precursor or a large ligand, or was on Mo or a compound.", "A random 75 early fragments were searched again, about three times as hard and from another seed. In rev-vdW-DF2 that found a state over 0.1 eV lower (3% of a mean formation energy) in 6 of them, by at most 0.8 eV. The larger ones among them had had about 50 to 65 starts on PET-MAD, where later ones have 112."], "first_starts_that_became_something_else_on_PET-MAD": {"SiClI2* + I*": 40, "SiClI* + 2 I*": 27, "SiI2* + Cl* + I*": 8, "SiI3* + Cl*": 4, "others": 8}, "adsorption_energy_eV": {"reaction": "SiClI3(g) → SiClI3*", "rev-vdW-DF2": -3.07, "r²SCAN+rVV10": -2.85, "optB88-vdW": -3.12, "RPBE": -1.02, "range": "2.10 eV, 83% of their mean size (0.27 eV without RPBE)", "signs": "agree"}, "formation_energy_eV": {"reaction": "HCl(g) + SiH4(g) + 3 HI(g) → SiClI3* + 4 H2(g)", "rev-vdW-DF2": -5.83, "r²SCAN+rVV10": -5.71, "optB88-vdW": -5.96, "RPBE": -3.42, "range": "2.54 eV, 49% of their mean size (0.25 eV without RPBE)", "signs": "agree"}, "desorption": {"about": "Whole, by detailed balance with an ideal gas, assuming that every collision sticks with no barrier, on 15 sites a nm². It may react sooner. The adsorbate's atoms vibrate harmonically on a rigid slab, with imaginary modes and those under 50 cm⁻¹ raised to that, which understates the entropy of what is loosely bound.", "°C": [200, 300, 400], "rev-vdW-DF2_zero_point_change_on_adsorbing_eV": -0.03, "free_energy_of_adsorption_at_10_Pa_eV": {"rev-vdW-DF2": [-1.77, -1.51, -1.25], "r²SCAN+rVV10": [-1.55, -1.29, -1.03], "optB88-vdW": [-1.82, -1.56, -1.3], "RPBE": [0.28, 0.54, 0.8]}, "log10_rate_constant_per_s": {"rev-vdW-DF2": [-15.3, -9.7, -5.9], "r²SCAN+rVV10": [-12.9, -7.8, -4.2], "optB88-vdW": [-15.8, -10.2, -6.2], "RPBE": [6.6, 8.3, 9.5], "range": [22.4, 18.5, 15.7], "range_without_RPBE": [2.9, 2.4, 2.0]}}, "in_rev-vdW-DF2": {"bonded": "Cl to 2 Hf; Si to 1 Si; I to 2 Hf (×2); I to 1 Hf", "bonds_to_the_slab_Å": {"Cl1–Hf(s)": [2.72, 2.82], "Si2–Si(s)": [2.42], "I3–Hf(s)": [3.07, 3.19], "I4–Hf(s)": [2.99, 3.42], "I5–Hf(s)": [2.82]}, "own_bonds_Å": {"Cl1–Si2": 2.66, "Si2–I3": 2.9, "Si2–I4": 2.86, "Si2–I5": 3.11}, "bader_charge_e": -1.49, "bader_charges_e": {"Cl1": -0.67, "Si2": 0.55, "I3": -0.46, "I4": -0.43, "I5": -0.47}, "work_function_eV": {"clean": 4.4, "with_it": 4.7}, "d_band_centre_of_the_bonded_atoms_when_clean_eV": 1.42, "largest_move_of_a_slab_atom_Å": 0.25, "wavenumbers_cm-1": "26 31 39 53 63 82 84 88 109 113 115 154 159 195 255", "poses_and_their_eV_above_it_on_the_structures_mesh": [["Cl to 2 Hf; Si to 1 Si; I to 2 Hf (×2); I to 1 Hf", 0.0], ["Si to 1 Si; I to 1 Hf (×3)", 0.26]], "structure_Å": "Cl1 0.00 0.00 1.63; Si2 0.86 -2.44 2.26; I3 2.36 -4.91 2.06; I4 3.41 -1.16 2.17; I5 -1.90 -3.84 2.59; Hf(s) -1.30 -0.47 -0.82; Hf(s) 1.94 -0.23 -0.26; Si(s) 0.39 -2.58 -0.12; Hf(s) 1.11 -5.18 -0.85; Hf(s) 4.27 -4.91 -0.35; Hf(s) 4.99 -1.61 -0.82; Hf(s) -2.03 -3.76 -0.22"}, "doubts": ["Some of these results are doubtful; see the notes after them."], "notes_on_the_results": {"doubts": ["It has a pose 0.42 eV lower in rev-vdW-DF2 that counts as broken, though its Si–I distance is only 3.28 Å, so its energy depends on where a bond is taken to end.", "In DFT 1 of its 3 starts didn't stay whole, and the lowest of those became SiClI2* + I*, so this minimum may be a high and short-lived one, whose energy is no guide to how strongly the face binds it."]}, "run_times": ["a search for a fragment's poses with the learned potential PET-MAD (53 atoms): 1,113 s on 16 vCPUs (Intel Xeon).", "relaxations with a learned potential, and not DFT (53 atoms): 9 s on one shared H100.", "rev-vdW-DF2 relaxation of a slab, 4 runs (48 to 53 atoms): 55 to 103 s each on 16 vCPUs (AMD EPYC, Intel Xeon).", "rev-vdW-DF2 single point on a slab, with a search for lower electronic states, 3 runs (48 to 53 atoms): 46 to 278 s each on 16 vCPUs (AMD EPYC).", "r²SCAN+rVV10 single point on a slab, with a search for lower electronic states, 2 runs (48 to 53 atoms): 94 to 283 s each on 16 vCPUs (AMD EPYC, Intel Xeon).", "optB88-vdW single point on a slab, with a search for lower electronic states, 2 runs (48 to 53 atoms): 55 to 153 s each on 16 vCPUs (Intel Xeon).", "RPBE single point on a slab, with a search for lower electronic states, 2 runs (48 to 53 atoms): 33 to 64 s each on 16 vCPUs (AMD EPYC, Intel Xeon).", "rev-vdW-DF2 force constants of an adsorbate by finite differences in the DFT code (53 atoms): 643 s on 16 vCPUs (Intel Xeon)."]}